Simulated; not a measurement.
{"formula": "La6MgCo2", "space_group": "Immm", "property": "orbital make-up of the electronic states", "method": {"name": "r²SCAN, with Löwdin's projections of the states", "program": "our DFT code", "known_error": "In our tests on 61 crystals, our DFT code and VASP agreed within 0.05 eV on a centre and 1 point on a share nine times in ten, but another choice of orbitals often changes a share by 10 to 60% of itself, and typically moves a centre by 0.1 eV, or by 0.3 for an early metal's d and 0.7 for a metal's p."}, "notes": ["Our DFT code projects the states on free atoms' orbitals, made orthogonal by Löwdin's method, and our own script averages over energy, so counts and shares are approximate.", "A shell's centre is the mean energy of the middle 80% of its filled states, over all its element's atoms, and its marks are the means around their 10% and 90% points. Its count includes its share of the bonds, so a formally empty shell has one too.", "Energies are from the Fermi level, and states are counted down to −12 eV, or −17 for La 5d. A shell may have gaps between its marks, so its centre is a mean and needn't be a level. Weight in a distant band can pull a mark far out, and the centre too.", "Densities of states are of both spins, and are converged to about 5%, except beside narrow peaks and in dips. Those at the Fermi level are averaged over about 0.1 eV, so beside a steep edge they take in its tail.", "The rest of the states lies in shells that aren't named, such as most elements' outer s, or in no orbital, as between the atoms. Most metals' empty p shells aren't projected on, so their neighbours' counts and shares take in part of that weight.", "The d shell of La is wide enough to take in part of the neighbours' states, so its weight in the filled states and at the Fermi level can be too high.", "The f shell of La is empty in the free atom, so its count is mixed in from other states, and its weight in the filled states and at the Fermi level depends much on the projection.", "The remaining notes are on the crystal's structure and ground state.", "r²SCAN puts the magnetic metals Cr, Fe and Co too low in energy beside many of their compounds, so one that has been made can seem unstable, most of all where that element is among its competing phases."], "values": {"filled_shells": {"La 5d": {"electrons_per_atom": 2.4, "centre_eV": -1.33, "lower_mark_eV": -2.7, "upper_mark_eV": -0.2}, "La 4f": {"electrons_per_atom": 0.2, "centre_eV": -1.22, "lower_mark_eV": -2.1, "upper_mark_eV": -0.2}, "Co 3d": {"electrons_per_atom": 7.9, "centre_eV": -1.63, "lower_mark_eV": -2.1, "upper_mark_eV": -0.8}}, "states_at_the_fermi_level_per_eV_per_atom": 1.14, "mean_states_per_eV_per_atom_in_ranges_from_the_fermi_level": {"−1.5 to 0 eV": 1.21, "−0.3 to 0 eV": 1.03, "0 to 0.3 eV": 0.9, "0 to 1.5 eV": 1.24}, "shares_at_the_fermi_level_percent": {"La 5d": 65, "Co 3d": 13, "La 4f": 6, "the rest": 17}, "states_at_the_fermi_level_per_eV_per_atom_of_its_element": {"La 5d": 1.11, "La 4f": 0.11, "Co 3d": 0.65}}, "structure": {"cell": {"a": 9.499, "b": 10.555, "c": 10.572}, "sites": [["La", "8l", 0, 0.2069, 0.2211], ["La", "8m", 0.3183, 0, 0.3282], ["La", "8n", 0.3014, 0.1723, 0], ["Mg", "2a", 0, 0, 0], ["Mg", "2c", 0.5, 0.5, 0], ["Co", "4g", 0, 0.2725, 0], ["Co", "4j", 0.5, 0, 0.1501]], "relaxed_in": "r²SCAN", "starting_structure": "a calculated one from the Alexandria database"}, "ground_state": {"method": "r²SCAN", "program": "our DFT code", "energy_above_hull_meV_per_atom": 31, "magnetic_order": "none"}, "notes_on_the_results": {"notes": ["Within 1.5 eV of the Fermi level the density of states, per eV and atom and averaged over about 0.1 eV, is highest (2.14) at the lower end of that range. Within 1.5 eV of the Fermi level it is lowest (0.76) at +0.35 eV."]}, "run_times": {"this_property": ["Our DFT code, r²SCAN single point with density of states (18 atoms, 5×5×5 k-mesh, 10×10×10 k-mesh for the density of states): 2.1 min on 16 vCPUs (AMD EPYC)."]}}